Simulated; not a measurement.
{"formula": "Ti2V3Al2", "space_group": "C2/m", "property": "relaxed structure and formation energy", "method": {"name": "r²SCAN", "program": "dft", "known_error": "On magnetic metals in our tests, it missed measured formation enthalpies by 0.08 eV per atom and volumes by 2% on average. Its competing phases and elements may have used any of our builds. Put on one zero, their energies agreed within 0.13 meV per atom in nine of ten, but about one magnetic run in fifty ended in another state."}, "notes": ["A learned potential took the relaxation's first steps, and DFT finished it. No distortion of lower symmetry was looked for, except any that an order of spins or orbitals brings, so the crystal may be unstable against one.", "The hull is built from a list of measured and predicted phases of these elements, in the same method. Most of those were relaxed by a learned potential and then loosely by DFT, which in a few left the potential's cell as it was.", "In our tests the cohesive energies of 22 transition metals missed by 0.4 eV per atom on average, and a compound carries its elements' errors in proportion.", "The states at the Fermi level are averaged over about 0.1 eV.", "A label such as V1 counts that element's sites, in the structure's order.", "The formation energy is relative to ω-Ti (lower in r²SCAN than its usual form), bcc V and fcc Al.", "Our list of phases has no other structure of this formula, so none was compared.", "r²SCAN can give a metal moments that are too large, or that the real one lacks, and can choose the wrong order.", "r²SCAN's large moments on V made several metals' volumes over 5% too large in our tests."], "structure": {"cell": {"a": 9.263, "b": 4.384, "c": 5.316, "beta": 92.38}, "sites": [["Ti", "4i", 0.2799, 0, 0.1652], ["V", "2a", 0, 0, 0], ["V", "4i", 0.1322, 0, 0.5912], ["Al", "4i", 0.4211, 0, 0.713]], "relaxed_in": "r²SCAN", "before_relaxation": {"source": "a calculated one from the Alexandria database", "space_group": "C2/m", "cell": {"a": 9.056, "b": 4.396, "c": 5.286, "beta": 90.1}, "sites": [["Ti", "4i", 0.2762, 0, 0.1682], ["V", "2a", 0, 0, 0], ["V", "4i", 0.1227, 0, 0.6013], ["Al", "4i", 0.4177, 0, 0.7049]]}}, "values": {"formation_energy_eV_per_atom": -0.263, "energy_above_hull_meV_per_atom": 43, "cohesive_energy_eV_per_atom": 4.63, "band_gap_eV": 0.0, "states_at_fermi_level_per_eV_per_atom": 0.73, "unenhanced_sommerfeld_coefficient_mJ_per_K2_per_mol_of_atoms": 1.73, "density_g_per_cm3": 4.66, "volume_Å3_per_atom": 15.41, "magnetic_order": "antiferromagnetic", "kind_of_order_is_decided_in_this_method": true, "net_moment_μB_per_formula_unit": 0.0, "dimensions_of_bonding": 3, "is_polar": false, "nearest_neighbours_Å": {"V–V": 2.54, "Ti–V": 2.66, "V–Al": 2.73}, "neighbours": {"Ti": "7 V (4 at 2.66 to 2.70 and 3 at 3.14 to 3.29 Å), 5 Al at 2.78 to 3.14 Å and 2 Ti at 2.85 Å", "V1": "4 V (2 at 2.54 and 2 at 3.33 Å), 6 Ti (2 at 2.70 and 4 at 3.14 Å) and 4 Al at 2.75 Å", "V2": "5 V (2 at 2.54 to 2.60 and 3 at 3.27 to 3.33 Å), 4 Ti (2 at 2.66, 1 at 2.69 and 1 at 3.29 Å) and 5 Al (1 at 2.73, 2 at 2.76 and 2 at 3.03 Å)", "Al": "7 V at 2.73 to 3.03 Å, 1 Al at 2.75 Å and 5 Ti at 2.78 to 3.14 Å"}, "lowest_mixture_of_other_formulas": [{"formula": "V3Al", "space_group": "Fm-3m", "share_of_atoms": 0.571, "formation_energy_eV_per_atom": -0.278, "structure_is_from": "our own calculations"}, {"formula": "Ti3Al", "space_group": "P6_3/mmc", "share_of_atoms": 0.286, "formation_energy_eV_per_atom": -0.296, "structure_is_from": "the Materials Project"}, {"formula": "TiAl", "space_group": "P4/mmm", "share_of_atoms": 0.143, "formation_energy_eV_per_atom": -0.444, "structure_is_from": "the Materials Project"}], "energy_above_that_mixture_meV_per_atom": 43}, "run_times": {"relaxation_and_ground_state": ["The learned potential PET-OMat, first guess at the structure, which DFT may not use (7 atoms): 6 s on 4 vCPUs (Intel Xeon).", "r²SCAN single point (7 atoms, 96 k-points, spin-polarised): 99 s on 4 vCPUs (Intel Xeon).", "r²SCAN relaxation, 3 runs (spin-polarised): from 23 s (14 atoms, 180 k-points, 6 steps) to 26 s (7 atoms, 392 k-points, 9 steps) on 16 vCPUs, summing to 73 s.", "r²SCAN single point (7 atoms, 486 k-points, light settings): 14 s on 4 vCPUs (Intel Xeon).", "r²SCAN single point, 19 runs (spin-polarised): from 4 s (7 atoms, 486 k-points, light settings) to 45 s (14 atoms, 240 k-points, light settings) on 16 vCPUs, summing to 3.7 min.", "r²SCAN single point with band energies (14 atoms, 392 k-points, bands at 312 k-points, spin-polarised): 26 s on 16 vCPUs (AMD EPYC).", "Together these used 93 vCPU-minutes."]}}